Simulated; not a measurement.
{"formula": "Rb2HgGeBr6", "space_group": "R-3", "property": "effective masses", "method": {"name": "r²SCAN+rVV10 without spin–orbit coupling or phonons, as the bare bands' conductivity masses, averaged over each edge's carriers at 300 K", "program": "The DFT code and BoltzTraP2 26.3.1"}, "notes": ["A carrier's mass is the harmonic mean over directions.", "The distance to the next band is the least at one k-point, among the states within 0.1 eV of the edge.", "Spin–orbit coupling on its heavy atoms can change the masses markedly.", "Coordinates of k are in the reciprocal axes of the conventional cell."], "caution": "Some of these results are doubtful; see the notes after them.", "structure": {"cell": {"a": 7.8, "c": 18.553}, "sites": [["Rb", "6c", 0, 0, 0.2499], ["Hg", "3a", 0, 0, 0], ["Ge", "3b", 0, 0, 0.5], ["Br", "18f", 0.0041, 0.4465, 0.2495]], "relaxed_in": "r²SCAN+rVV10", "starting_structure": "a calculated one from the Alexandria database"}, "values": {"electron_mass_mₑ": 0.24, "electron_masses_by_direction_mₑ": {"in the ab plane": 0.23, "along c": 0.28}, "electron_density_of_states_mass_mₑ": 0.52, "effective_density_of_conduction_states_at_300_K_per_cm3": 9.4e+18, "conduction_bottom_at": "zone-boundary point k = (0.5, 0, 0.5)", "distance_to_the_next_conduction_band_eV": 3.46, "hole_mass_mₑ": 0.5, "hole_density_of_states_mass_mₑ": 2.1, "effective_density_of_valence_states_at_300_K_per_cm3": 7.6e+19, "valence_top_at": "zone-boundary point k = (0, 0.5, 1)", "distance_to_the_next_valence_band_eV": 1.25}, "ground_state": {"method": "r²SCAN+rVV10", "program": "dft", "energy_above_hull_meV_per_atom": 31, "magnetic_order": "none"}, "notes_on_the_results": {"notes": ["The gap of these bands, 0.57 eV, is well under HSE06's with spin–orbit coupling, 0.97, so a light band's mass is probably too light.", "The remaining notes are on the crystal's structure and ground state.", "The crystal's relaxation began in space group R3 with 10 atoms in the primitive cell, and ended within 0.03 Å of the higher symmetry of space group R-3.", "At its size, the gap in r²SCAN+rVV10 is typically 20 to 40% too narrow, by our tests, and can be under half the real one."], "on_the_method": {"known_error": "These bands' gap is far from HSE06's, which our tests don't cover, and a light band's mass can then be off by a factor of two or more."}}, "run_times": {"this_property": ["r²SCAN+rVV10 single point with band energies, 6 runs (10 atoms, 4×4×4 k-mesh): from 5 s (bands at 30 k-points) to 40 s (bands at 320 k-points) on 16 vCPUs, summing to 2.5 min.", "BoltzTraP2, band interpolation and Boltzmann transport (10 atoms, 2 bands, 726 irreducible k-points): 16 s on 4 vCPUs (AMD EPYC).", "Together these used 40 vCPU-minutes."]}}